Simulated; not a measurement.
{"formula": "SnSe", "space_group": "Pnma", "property": "a U for most anions' p and metals' d shells, and the gap", "method": {"name": "ACBN0, starting from the crystal as relaxed in r²SCAN+rVV10", "program": "Octopus 16.4; Quantum ESPRESSO 7.5", "run_in": "PBEsol+U by ACBN0", "as_run": ["Octopus calculated a U, less its J, for each shell below, from its own orbitals and occupations by ACBN0, self-consistently in PBEsol, without spin or spin–orbit coupling and with no atom moved."], "by_quantity": ["band gap: PBEsol with ACBN0's U's"], "in_general": "ACBN0 gives most anions' p shells and most metals' filled or filling d shells a U, from their Hartree–Fock energy, self-consistently in PBEsol without spin–orbit coupling. Its orbitals aren't orthogonalised, which can change gaps by 1 eV. A magnet starts from its ground state's order, and its orbitals' states aren't searched. On 67 crystals, four magnetic, our tests missed measured gaps by 0.5 eV on average, and by up to 2.4. Octopus calculates the U's and the bands, and Quantum ESPRESSO checks the gap with the same U's. Our own scripts read the gaps from them."}, "notes": ["Octopus calculated a U, less its J, for each shell below, from its own orbitals and occupations by ACBN0, self-consistently in PBEsol, without spin or spin–orbit coupling and with no atom moved.", "Hubbard U: Sn 4d 17.17 and Se 4p 3.14 eV. No other shell gets one. A state counts towards a U by its share on that shell, so the U is smaller, often by half, where the shell's band mixes with another.", "The band edges were sought on the k-mesh, and at the ground state's own edges and nearest valleys."], "values": {"band_gap_by_ACBN0_in_eV": 0.9, "mean_U_of_the_most_electronegative_anion's_p_shell_by_ACBN0_in_eV": 3.1}, "structure": {"cell": {"a": 11.528, "b": 4.121, "c": 4.576}, "sites": [["Sn", "4c", 0.1179, 0.25, 0.1161], ["Se", "4c", 0.3536, 0.25, 0.0145]], "relaxed_in": "r²SCAN+rVV10", "starting_structure": "a calculated one from the Materials Project"}, "notes_on_the_results": {"notes": ["Band gap: those U's give 0.90 eV (Quantum ESPRESSO, which checks it, gives 0.91 eV). It is indirect, and the least direct one is 1.09 eV. In plain PBEsol, on the same structure, the gap is 0.54 eV."]}, "run_times": {"this_calculation": ["Octopus, PBEsol ACBN0 self-consistent DFT+U ground state with a second run without U (8 atoms, 32 k-points, 24×28×68 real-space grid): 7.1 min on 16 vCPUs (AMD EPYC)."]}}